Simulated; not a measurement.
{"formula": "CaFe4Sb12", "space_group": "Im-3", "property": "magnetic moments under pressure", "method": {"name": "r²SCAN, from cells of slightly less and more volume with the shape and atoms relaxed, at 0 K", "program": "dft", "known_error": "In our tests of r²SCAN on three strongly magnetic metals, the net moment's fall with pressure was within 12% of the measured one in two of them, but three times too small in YFe₂, and in 29 crystals whose d ln m/d ln V was 1 or more, another meta-GGA found no magnetic order in half, and typically differed by a factor of two in the rest."}, "notes": ["The values leave out spin–orbit coupling.", "The remaining notes are on the crystal's structure and ground state.", "r²SCAN puts the magnetic metals Cr, Fe and Co too low in energy beside many of their compounds, so one that has been made can seem unstable, most of all where that element is among its competing phases.", "r²SCAN can give a metal moments that are too large, or that the real one lacks, and can choose the wrong order."], "values": {"log_moment_slope_with_log_volume": 3.78, "hydrostatic_bulk_modulus_GPa": 73.3}, "measured": ["The measured bulk modulus is 87 ± 6 GPa, at room temperature, by x-ray diffraction under pressure, on a powder (de Abrantes et al., arXiv:2203.14821, 2022).", "A bulk modulus that is fitted to volumes under pressure depends on how fast the fit lets it rise with pressure, and can be off by several per cent. At room temperature it also tends to lie below its value at 0 K.", "Measured: bulk modulus 87 GPa (filled skutterudite, 300 K, high-pressure synchrotron powder XRD)."], "structure": {"cell": {"a": 9.199}, "sites": [["Ca", "2a", 0, 0, 0], ["Fe", "8c", 0.25, 0.25, 0.25], ["Sb", "24g", 0, 0.1598, 0.3364]], "relaxed_in": "r²SCAN", "starting_structure": "a calculated one from the Materials Project"}, "ground_state": {"method": "r²SCAN", "program": "dft", "energy_above_hull_meV_per_atom": 47, "magnetic_order": "antiferromagnetic"}, "notes_on_the_results": {"notes": ["With 2% less and more volume (steps of 0.02 in ln V), and the shape and atoms relaxed, in the same magnetic order, the pressure changes by +1.56 and −1.37 GPa, which is a bulk modulus of 73.3 GPa.", "The integral of the spin density's size, which is 0.43 μB per atom, changes by −7.30% when squeezed and by +7.80% when stretched, so d ln m/d ln V is 3.78."]}, "run_times": {"this_property": ["r²SCAN relaxation in a fixed cell, 3 runs (34 atoms, 128 k-points, spin-polarised, 3 steps): 49 to 73 s each on 16 vCPUs (AMD EPYC), summing to 3.2 min."]}}